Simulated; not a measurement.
{"formula": "Ag2GaAlO4", "space_group": "P-3m1", "property": "vacancy", "of": {"defect": "O vacancy", "site": ["O", "2d", "1/3", "2/3", 0.0827], "charge": 0}, "method": {"name": "r²SCAN supercell, relaxed in a fixed cell", "program": "dft", "known_error": "In 25 pure metals the vacancy's energy was 0.3 eV from the measured one on average and up to 1.1 eV off, and O's in twelve oxides 0.8 eV and up to 1.9; no alloy or metallic compound was checked, and of magnetic compounds only two oxides, whose O vacancies were 0.3 and 0.9 eV too high."}, "notes": ["It is in a supercell of 96 atoms that repeats every 10.2 Å.", "In the compound the chemical potential of O is at most its element's, and wherever it is lower, the vacancy costs less by as much.", "Only the neutral defect was calculated, though in a crystal with a gap a charged one may cost less.", "An element's sites are numbered in the order in which the structure lists them.", "The remaining notes are on the crystal's structure and ground state.", "r²SCAN puts Cu's and Ag's filled d levels too high, so such a compound's gap is typically 0.8 to 1.5 eV too narrow, and can close."], "structure": {"cell": {"a": 2.931, "c": 12.349}, "sites": [["Ag", "2d", "1/3", "2/3", 0.253], ["Ga", "1a", 0, 0, 0], ["Al", "1b", 0, 0, 0.5], ["O", "2d", "1/3", "2/3", 0.0827], ["O", "2d", "1/3", "2/3", 0.4238]], "relaxed_in": "r²SCAN", "starting_structure": "a calculated one from the Open Quantum Materials Database"}, "values": {"formation_energy_with_its_atom_put_in_its_element_eV": 4.17, "the_same_with_no_atom_moved_eV": 4.55, "element_as": "O₂ molecules", "change_of_net_moment_muB": 0.0}, "ground_state": {"method": "r²SCAN", "program": "dft", "energy_above_hull_meV_per_atom": 8, "magnetic_order": "none"}, "notes_on_the_results": {"notes": ["Of the sites that DFT relaxed, the cheapest is O1.", "Relaxing moves the nearest atoms: 3 Ga by 0.03 Å outwards; 1 Ag by 0.59 Å inwards. The distances that shorten by 0.4 Å or more, to under 3.6 Å, are 3 Ag–Ga from 3.55 to 3.06 Å.", "The crystal's gap in r²SCAN is 1.49 eV, and the vacancy leaves 2.0 electrons in it, about 0.6 eV above the valence band.", "A learned potential (PET-OMat) gave DFT its first guesses, and found no other low minimum by pushing the atoms around this vacancy. From the undistorted crystal, DFT reached the same energy. Also relaxed: O2, 0.73 eV higher (its largest move is Ag's 0.49 Å and its highest filled level lies about 0.8 eV above the valence band)."]}, "run_times": {"this_property": ["The learned potential PET-OMat, relaxations of a supercell with a vacancy (95 atoms, 2 defect positions): 37 s on 16 vCPUs (Intel Xeon).", "r²SCAN relaxation in a fixed cell, 5 runs (2×2×2 k-mesh): from 18 s (96 atoms, 4 steps) to 32 s (95 atoms, 9 steps) on 16 vCPUs (AMD EPYC), summing to 2.1 min.", "r²SCAN single point, 11 runs (95 atoms): from 16 s (2×2×2 k-mesh) to 41 s (2×2×2 k-mesh, spin-polarised) on 16 vCPUs (AMD EPYC), summing to 5.1 min.", "r²SCAN single point, 2 runs (8 atoms): 4 s (96 k-points) and 5 s (324 k-points) on 4 vCPUs (AMD EPYC 9R45).", "Together these used 2.1 vCPU-hours.", "Its runs, timed or not, include those on the perfect crystal, but not any shared ones behind its element's energy."]}}